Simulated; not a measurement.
{"formula": "AgCuCdSiTe4", "space_group": "I-4", "property": "lattice thermal conductivity", "of": {"temperature_K": 600}, "method": {"name": "the phonons' Boltzmann equation with three-phonon, four-phonon and isotope scattering, and wave-like tunnelling between branches, on forces from r²SCAN+rVV10", "program": "The DFT code, phono3py 4.13 and FourPhonon 1.3, with our own scripts for the force constants", "known_error": "In our tests near 300 K, some in PBEsol, crystals that were too anharmonic for this method or had imaginary modes came out at 0.3 to 4 times the measured value."}, "notes": ["Ag and Cu are ordered here on sites with like surroundings, over which a real sample may mix them at random. The conductivity is the ordered model's. Scattering by disorder is left out, so the disordered alloy's may be several times lower, above all where it mixes unlike masses.", "Wavevectors q are in the reciprocal axes of the conventional cell.", "The values leave out spin–orbit coupling.", "The remaining notes are on the crystal's structure and ground state.", "r²SCAN+rVV10 puts Cu's and Ag's filled d levels too high, so such a compound's gap is typically 0.6 to 1.1 eV too narrow, and can close.", "With spin–orbit coupling a gap in r²SCAN+rVV10 is usually too narrow, so it needn't be nearer the real one than the gap without."], "caution": "Some of these results are doubtful; see the notes after them.", "values": {"conductivity_W_per_m_K": null}, "structure": {"cell": {"a": 6.231, "c": 12.021}, "sites": [["Ag", "2a", 0, 0, 0], ["Cu", "2b", 0, 0, 0.5], ["Cd", "2c", 0, 0.5, 0.25], ["Si", "2d", 0, 0.5, 0.75], ["Te", "8g", 0.2151, 0.2581, 0.6214]], "relaxed_in": "r²SCAN+rVV10", "starting_structure": "a calculated one from the Open Quantum Materials Database"}, "ground_state": {"method": "r²SCAN+rVV10", "program": "dft", "energy_above_hull_meV_per_atom": 12, "magnetic_order": "none"}, "notes_on_the_results": {"notes": ["The conductivity isn't settled, since in displacements as large as thermal motion's at 600 K the cubic forces are 31.8% of the harmonic ones, and we trust force constants of the lattice at rest only up to 30%. Its phonons' widths are on average 7.9% of their frequencies. The fitted force constants give no imaginary phonon.", "The solution itself came to 0.91 W/(m K), as a mean over directions. That and the figures below may be far off, and count as no values. In our tests, crystals that were too anharmonic mostly came out at 0.4 to 0.9 times their measured conductivities, but CuI at 4 times. The force constants were fitted to the forces in 178 randomly displaced supercells, with Born charges found by perturbation theory with r²SCAN.", "By direction, the solution came to 0.95 W/(m K) in the plane of a and b, and 0.82 along c.", "The heat capacity is 1.40 MJ/(m³ K). In displacements as large as classical thermal motion's, the cubic forces are 32% of the harmonic ones. The strongest bonds set that figure, which says little of a loosely held atom. Over all the modes, most of which carry little heat, the phonons' widths are on average 7.9% of their frequencies, and would be 3.9% without four-phonon scattering. Four-phonon collisions make 31% of the scattering of those that carry the heat.", "Half of the heat is carried by phonons below 20 cm⁻¹, and nine tenths below 81, in a spectrum that reaches 356 and whose widest gap runs from 175 to 322. Half is carried by free paths of over 31 nm, in modes that hold 0.43% of the heat capacity. Half is carried by phonons that are faster than 1.7 km/s, and half by those that live longer than 21 ps. These medians follow whichever modes still carry the heat, so more scattering can raise them.", "By frequency, in steps of 10 cm⁻¹ from zero, the shares of the heat are 10, 42, 18, 7, 5, 5, 2, 2, 4 and 2%, with 4% above 100. By branch, counted from the lowest at each wavevector, the first 6 carry 31, 29, 14, 3, 4 and 5%, and the other 18 together 14%.", "These are the 8 modes with the largest shares of the heat on this mesh of 1,210 wavevectors, each with its number of equivalent wavevectors, its frequency, speed and lifetime, and their joint share: branch 2 at q = (1/11, 0, 0), ×4, 10 cm⁻¹, 2.0 km/s, 120 ps, 5.8%; branch 3 at q = (1/11, 0, 0), ×4, 17 cm⁻¹, 3.4 km/s, 30 ps, 4.5%; branch 3 at q = (0, 0, 1/5), ×2, 18 cm⁻¹, 3.2 km/s, 54 ps, 4.3%; branch 1 at q = (1/11, 0, 1/5), ×8, 10 cm⁻¹, 1.3 km/s, 96 ps, 4.0%; branch 2 at q = (1/11, 0, 1/5), ×8, 15 cm⁻¹, 1.9 km/s, 41 ps, 3.7%; branch 1 at q = (1/11, 0, 0), ×4, 9 cm⁻¹, 1.9 km/s, 73 ps, 3.4%; branch 2 at q = (1/11, 1/11, 0), ×4, 15 cm⁻¹, 2.0 km/s, 53 ps, 2.5%; branch 1 at q = (0, 0, 1/5), ×2, 11 cm⁻¹, 1.9 km/s, 85 ps, 2.4%. The modes nearest Γ also stand for the longer waves that the mesh misses, so their shares, and those of the lowest frequencies, depend on the mesh. The four-phonon rates are sampled at random, so the lifetime and share of a mode that is scattered mostly that way can be far off.", "It would be 49% higher without four-phonon scattering, the same with one isotope of each element, and the same by relaxation times, which treat every collision as resisting the flow. Tunnelling between modes gives 13% of it, or 0.12 W/(m K), which is left out of the shares of the heat above. Our own correction for the longest sound waves, which phono3py's mesh samples poorly, gives 14% of the conductivity. In grains of 100 nm, whose walls scatter every phonon, it is 0.65 W/(m K), or 71% as much. Of the heat in those grains, tunnelling aside, half is carried below 26 cm⁻¹ and nine tenths below 89, and the lowest three branches carry 62%. With the bulk crystal's tunnelling, the conductivity within such a grain is 0.71 W/(m K) along a, 0.71 along b and 0.53 along c. Tunnelling isn't calculated again for the mean values without four-phonon scattering, with one isotope of each element and in grains, but is held at 0.12 W/(m K).", "By the fitted force constants, the lowest optical mode at Γ is 32 cm⁻¹, moving the atoms mostly perpendicular to c, with 45% of its kinetic energy on Te, 27% on Cd and 22% on Ag; and the lowest mode of the waves that double the cell, at q = (1/2, 1/2, 0), is 26 cm⁻¹, moving the atoms mostly perpendicular to c, with 51% of its kinetic energy on Te, 37% on Ag and 12% on Cu. Under 40 cm⁻¹ the fit can be off by tens of cm⁻¹, and can hide a weak instability.", "At 600 K its phonons are strongly damped. Heat then also shifts their frequencies, which is left out, and can change the value by a third or more.", "A separate calculation of its harmonic spectrum, by frozen waves, found no imaginary mode at its own wavevectors."]}, "run_times": {"this_property": ["Drawing of randomly displaced supercells: 1 s on 4 vCPUs (AMD EPYC).", "r²SCAN+rVV10 single point, 162 runs: from 9 s (24 atoms, 12 k-points) to 29 s (40 atoms, 16 k-points) on 16 vCPUs (AMD EPYC), summing to 42 min.", "r²SCAN+rVV10 single point, 20 runs (24 atoms, 9 k-points): 16 to 26 s each on 4 vCPUs (AMD EPYC), summing to 7.2 min.", "r²SCAN DFPT permittivity and Born charges with their ground state (8 atoms, 200 k-points, further k-points of its own for the field's response): 80 s on 16 vCPUs (AMD EPYC).", "phono3py and FourPhonon, phonon Boltzmann transport with three-phonon scattering and randomly sampled four-phonon processes, after a fit of force constants to given forces (8 atoms, 1,210 three-phonon q-points): 2.5 min on 16 vCPUs (AMD EPYC).", "Together these used 13 vCPU-hours."]}}